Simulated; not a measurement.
{"formula": "V4Mo3Fe", "space_group": "P4/mmm", "property": "plasma frequency and Fermi velocity", "method": {"name": "r²SCAN", "program": "The DFT code and BoltzTraP2 26.3.1", "known_error": "In our tests on 28 metals, its plasma frequencies missed the measured ones by 13% in the median and were mostly too high, most of all in the magnets Fe and FeSn, at 1.7 and 2.6 times the measured."}, "notes": ["BoltzTraP2 interpolated the bands from 1587 irreducible k-points. The sums over the Fermi surface are at 300 K, without spin–orbit coupling. The plasma frequency is Drude's, unscreened. All electrons are taken to have one mean free path λ, which isn't calculated. Correlations that make electrons heavier are left out.", "These are the figures of the magnetic order that is given, and can change much with that order.", "The remaining notes are on the crystal's structure and ground state.", "r²SCAN puts the magnetic metals Cr, Fe and Co too low in energy beside many of their compounds, so one that has been made can seem unstable, most of all where that element is among its competing phases.", "r²SCAN can give a metal moments that are too large, or that the real one lacks, and can choose the wrong order."], "caution": "The crystal's structure or ground state is in some doubt; see the notes after the results.", "values": {"plasma_frequency_eV": 4.78, "rms_fermi_velocity_1e5_m_per_s": 4.56, "resistivity_times_mean_free_path_1e-16_ohm_m2": 10.7, "lowest_plasma_frequency_eV": 3.11, "highest_plasma_frequency_eV": 5.43, "resistivity_times_mean_free_path_along_best_axis_1e-16_ohm_m2": 8.46, "resistivity_times_mean_free_path_along_worst_axis_1e-16_ohm_m2": 23.1}, "structure": {"cell": {"a": 3.042, "c": 12.054}, "sites": [["V", "2g", 0, 0, 0.1278], ["V", "2g", 0, 0, 0.3798], ["Mo", "1c", 0.5, 0.5, 0], ["Mo", "2h", 0.5, 0.5, 0.2552], ["Fe", "1d", 0.5, 0.5, 0.5]], "relaxed_in": "r²SCAN", "starting_structure": "a calculated one from the Alexandria database"}, "ground_state": {"method": "r²SCAN", "program": "dft", "energy_above_hull_meV_per_atom": 23, "magnetic_order": "antiferromagnetic", "kind_of_order_is_decided_in_this_method": false}, "notes_on_the_results": {"notes": ["The plasma frequency is 5.43 eV in the ab plane and 3.11 along c, with a root mean square of 4.78. On their own k-mesh, these sums have 0.59 states per eV and atom at the Fermi level.", "The resistivity times λ is 8.46 × 10⁻¹⁶ Ω m² in the ab plane and 23.1 along c, with a harmonic mean of 10.7.", "The remaining notes are on the crystal's structure and ground state.", "The magnetic order is undecided, since the lowest states are too close to rank with confidence."]}, "run_times": {"this_property": ["r²SCAN single point with band energies, 13 runs (16 atoms, 392 k-points, spin-polarised): from 33 s (bands at 55 k-points) to 89 s (bands at 320 k-points) on 16 vCPUs (AMD EPYC), summing to 13 min.", "BoltzTraP2, band interpolation and Boltzmann transport, 5 runs (16 atoms, 34 bands): from 9 s (55 irreducible k-points) to 27 s (1,587 irreducible k-points) on 4 vCPUs (Intel Xeon), summing to 73 s.", "Together these used 3.6 vCPU-hours."]}}